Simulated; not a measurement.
{"formula": "Pd3Pb2Se2", "space_group": "R-3m", "property": "Bader charges", "method": {"name": "r²SCAN, with Bader's analysis of the density", "program": "our DFT code", "known_error": "In our tests on over 100 crystals, our DFT code's and VASP's mean charges of an element differed by 0.01 e in the median, and by about 0.3 e at most, in perchlorates, where our DFT code's match a calculation with all the electrons."}, "notes": ["A Bader charge is not an oxidation state: in a salt it's usually smaller, and in an alloy it also counts how the atoms share the space.", "Our own script averages the atoms' charges, and gives any maximum of the density on a bond between two like atoms of a non-metal or metalloid to those atoms.", "Electrons between the atoms, as in an electride, count as an atom's unless the density has a maximum there.", "The values leave out spin–orbit coupling.", "The remaining notes are on the crystal's structure and ground state.", "A real form can lie above another if it is made at high pressure or temperature. DFT can also misrank two forms, as r²SCAN puts rutile above anatase, and hcp Co above bcc."], "caution": "The crystal's structure or ground state is in some doubt; see the notes after the results.", "structure": {"cell": {"a": 6.002, "c": 14.629}, "sites": [["Pd", "9d", 0.5, 0, 0.5], ["Pb", "3a", 0, 0, 0], ["Pb", "3b", 0, 0, 0.5], ["Se", "6c", 0, 0, 0.2863]], "relaxed_in": "r²SCAN", "starting_structure": "a calculated one from the Materials Project"}, "values": {"mean_charges_e": {"Pd": -0.16, "Pb": 0.73, "Se": -0.5}, "mean_basin_volumes_Å3": {"Pd": 18.4, "Pb": 23.8, "Se": 24.6}}, "ground_state": {"method": "r²SCAN", "program": "our DFT code", "energy_above_hull_meV_per_atom": 6, "magnetic_order": "none"}, "notes_on_the_results": {"notes": ["The remaining notes are on the crystal's structure and ground state.", "The crystal lies 6 meV per atom above another structure of this formula, one built by analogy with a form of Pd₃Pb₂Te₂, in space group Pmmn."]}, "run_times": {"this_property": ["Our DFT code, r²SCAN single point with Bader charges (7 atoms, 676 k-points): 19 s on 4 vCPUs (AMD EPYC)."]}}